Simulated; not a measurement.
{"formula": "Ba4Au3Al", "space_group": "Pmm2", "property": "electric field gradients and quadrupole couplings", "method": {"name": "r²SCAN", "program": "dft", "known_error": "These runs use's own PAW data, which differ from the ground state's."}, "notes": ["The gradients are for atoms at rest. Vzz is the tensor's principal value of largest size. A coupling is the size of eQVzz/h, for the isotope's tabulated quadrupole moment Q (Stone, IAEA, INDC(NDS)-0833, 2021). A site's number counts its element's sites in the structure's order.", "Spin–orbit coupling is left out, which can move the gradients at and beside Au. In our tests it moved some heavy elements' by next to nothing, and Bi's in Bi₂Se₃ by over half."], "caution": "Some of these results are doubtful; see the notes after them.", "structure": {"cell": {"a": 4.683, "b": 4.838, "c": 12.312}, "sites": [["Ba", "1a", 0, 0, 0], ["Ba", "1b", 0, 0.5, 0.2942], ["Ba", "1c", 0.5, 0, 0.5131], ["Ba", "1d", 0.5, 0.5, 0.7793], ["Au", "1a", 0, 0, 0.7185], ["Au", "1b", 0, 0.5, 0.5712], ["Au", "1c", 0.5, 0, 0.1931], ["Al", "1d", 0.5, 0.5, 0.0964]], "relaxed_in": "r²SCAN", "starting_structure": "a calculated one from the Alexandria database"}, "values": {"sites": {"Ba1": {"Vzz_1e21_V_per_m2": -2.75, "asymmetry": 0.72, "isotope": "137Ba", "quadrupole_coupling_size_MHz": 15.7, "highest_NQR_line_MHz": 8.52}, "Ba2": {"Vzz_1e21_V_per_m2": 4.26, "asymmetry": 0.98, "isotope": "137Ba", "quadrupole_coupling_size_MHz": 24.3, "highest_NQR_line_MHz": 14.0}, "Ba3": {"Vzz_1e21_V_per_m2": 5.22, "asymmetry": 0.68, "isotope": "137Ba", "quadrupole_coupling_size_MHz": 29.8, "highest_NQR_line_MHz": 16.0}, "Ba4": {"Vzz_1e21_V_per_m2": 3.97, "asymmetry": 0.62, "isotope": "137Ba", "quadrupole_coupling_size_MHz": 22.7, "highest_NQR_line_MHz": 12.0}, "Au1": {"Vzz_1e21_V_per_m2": -8.88, "asymmetry": 0.71, "Vzz_axis": "along b", "isotope": "197Au", "quadrupole_coupling_size_MHz": 117, "highest_NQR_line_MHz": 63.5}, "Au2": {"Vzz_1e21_V_per_m2": 9.12, "asymmetry": 0.83, "Vzz_axis": "along a", "isotope": "197Au", "quadrupole_coupling_size_MHz": 121, "highest_NQR_line_MHz": 66.9}, "Au3": {"Vzz_1e21_V_per_m2": -39.6, "asymmetry": 0.74, "Vzz_axis": "along b", "isotope": "197Au", "quadrupole_coupling_size_MHz": 523, "highest_NQR_line_MHz": 285}, "Al": {"Vzz_1e21_V_per_m2": 2.14, "asymmetry": 0.82, "isotope": "27Al", "quadrupole_coupling_size_MHz": 7.59, "highest_NQR_line_MHz": 2.07}}}, "ground_state": {"method": "r²SCAN", "program": "dft", "energy_above_hull_meV_per_atom": 57, "magnetic_order": "none"}, "notes_on_the_results": {"notes": ["By Löwdin's projections in the DFT code, Au1's d orbitals hold 9.72 electrons, and dxy + dx²−y² − (dxz + dyz)/2 − dz² is 0.00, with z along the axis of Vzz; Au2's d orbitals hold 9.72 electrons, and dxy + dx²−y² − (dxz + dyz)/2 − dz² is 0.00, with z along the axis of Vzz; Au3's d orbitals hold 9.65 electrons, and dxy + dx²−y² − (dxz + dyz)/2 − dz² is +0.05, with z along the axis of Vzz. These counts move charge from anions to cations, so they compare only between sites with like neighbours, and to about 0.03 electron. A positive imbalance makes Vzz more positive, but uneven p orbitals, which aren't counted, often outweigh it.", "The gradient at Au1, Au2 and Au3 is less sure than the known error says. Those of linear gold(I) were 11 to 38% too small, and those of square-planar gold(III) up to 1.9 mm/s off, most of all where the measured one is near zero.", "At Ba1, Ba2, Ba3, Ba4 and Al, a coarser mesh of k-points may change the gradient by up to a quarter, or by 0.04 × 10²¹ V/m² where it is small.", "Where the asymmetry is near 1, Vzz's sign and axis say little."]}, "run_times": {"this_property": ["r²SCAN single point with electric field gradients (8 atoms, 1,430 k-points): 3.3 min on 4 vCPUs (Intel Xeon).", "r²SCAN single point with electric field gradients on a coarser k-mesh as a check (8 atoms, 704 k-points): 2.6 min on 4 vCPUs (Intel Xeon).", "r²SCAN single point (8 atoms, 336 k-points): 47 s on 4 vCPUs (AMD EPYC).", "Together these used 27 vCPU-minutes."]}}